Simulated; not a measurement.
{"formula": "LaSb2", "space_group": "Cmce", "property": "vacancy", "of": {"defect": "Sb vacancy", "site": ["Sb", "8e", 0.25, 0.3696, 0.25], "charge": 0}, "method": {"name": "r²SCAN+rVV10 supercell, relaxed in a fixed cell", "program": "dft", "known_error": "In 25 pure metals the vacancy's energy was 0.3 eV from the measured one on average and up to 1.1 eV off; no alloy or metallic compound was checked, and of magnetic compounds only two oxides, whose O vacancies were 0.3 and 0.9 eV too high."}, "notes": ["It is in a supercell of 60 atoms that repeats every 9.8 Å.", "Its cell was run without spin, so no moment was looked for.", "In the compound the chemical potential of Sb is at most its element's, and wherever it is lower, the vacancy costs less by as much.", "An element's sites are numbered in the order in which the structure lists them.", "The values leave out spin–orbit coupling."], "values": {"formation_energy_with_its_atom_put_in_its_element_eV": 1.28, "the_same_with_no_atom_moved_eV": 1.44, "element_as": "rhombohedral Sb (space group R-3m)", "change_of_net_moment_muB": null}, "structure": {"cell": {"a": 6.328, "b": 6.208, "c": 18.738}, "sites": [["La", "8f", 0, 0.1346, 0.1099], ["Sb", "8e", 0.25, 0.3696, 0.25], ["Sb", "8f", 0, 0.1295, 0.4383]], "relaxed_in": "r²SCAN+rVV10", "starting_structure": "a calculated one from the Materials Project"}, "ground_state": {"method": "r²SCAN+rVV10", "program": "dft", "energy_above_hull_meV_per_atom": 0, "magnetic_order": "none"}, "notes_on_the_results": {"notes": ["Of the sites that DFT relaxed, the cheapest is Sb1.", "Relaxing moves the nearest atoms: 4 Sb by under 0.01 Å on average; 4 La by 0.01 Å outwards on average.", "A learned potential (PET-OMat) gave DFT its first guesses, and found no other low minimum by pushing the atoms around this vacancy. Also relaxed: Sb2, 0.02 eV higher (its largest move is Sb's 0.62 Å)."]}, "run_times": {"this_property": ["The learned potential PET-OMat, relaxations of a supercell with a vacancy (59 atoms, 2 defect positions): 26 s on 16 vCPUs (Intel Xeon).", "r²SCAN+rVV10 relaxation in a fixed cell, 4 runs (12 k-points): from 81 s (60 atoms, 5 steps) to 2.5 min (59 atoms, 9 steps) on 16 vCPUs (AMD EPYC), summing to 7.4 min.", "r²SCAN+rVV10 single point, 5 runs: from 53 s (59 atoms, 12 k-points) to 7.3 min (59 atoms, 90 k-points) on 16 vCPUs (AMD EPYC), summing to 17 min.", "r²SCAN+rVV10 single point (12 atoms, 60 k-points): 23 s on 4 vCPUs (AMD EPYC).", "Together these used 6.7 vCPU-hours.", "Its runs, timed or not, include those on the perfect crystal, but not any shared ones behind its element's energy."]}}